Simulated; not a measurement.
{"formula": "Sc4Rh2Pt", "space_group": "R-3m", "property": "Bader charges", "method": {"name": "r²SCAN, with Bader's analysis of the density", "program": "our DFT code", "known_error": "In our tests on over 100 crystals, our DFT code's and VASP's mean charges of an element differed by 0.01 e in the median, and by about 0.3 e at most, in perchlorates, where our DFT code's match a calculation with all the electrons."}, "notes": ["Sites are numbered by element in the order of the structure's list, and are given only where an element's atoms differ by 0.05 e or more.", "A Bader charge is not an oxidation state: in a salt it's usually smaller, and in an alloy it also counts how the atoms share the space.", "Our own script averages the atoms' charges, and gives any maximum of the density on a bond between two like atoms of a non-metal or metalloid to those atoms.", "Electrons between the atoms, as in an electride, count as an atom's unless the density has a maximum there.", "The values leave out spin–orbit coupling."], "values": {"mean_charges_e": {"Sc": 1.52, "Rh": -2.12, "Pt": -1.85}, "charges_of_unlike_sites_e": {"Sc1": 1.49, "Sc2": 1.56}, "mean_basin_volumes_Å3": {"Sc": 11.5, "Rh": 30.2, "Pt": 25.1}}, "structure": {"cell": {"a": 4.531, "c": 22.219}, "sites": [["Sc", "6c", 0, 0, 0.1275], ["Sc", "6c", 0, 0, 0.379], ["Rh", "6c", 0, 0, 0.252], ["Pt", "3a", 0, 0, 0]], "relaxed_in": "r²SCAN", "starting_structure": "a calculated one from the Alexandria database"}, "ground_state": {"method": "r²SCAN", "program": "our DFT code", "energy_above_hull_meV_per_atom": 78, "magnetic_order": "none"}, "run_times": {"this_property": ["Our DFT code, r²SCAN single point with Bader charges (7 atoms, 864 k-points): 32 s on 4 vCPUs (Intel Xeon)."]}}